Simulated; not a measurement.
{"formula": "La3Te4", "space_group": "I-43d", "property": "the band gap in LAK, TASK, mTASK or HLE17, semilocal stand-ins for a hybrid", "method": {"name": "a meta-GGA made for gaps, starting from the crystal as relaxed in r²SCAN+rVV10", "program": "VASP 6.6.1", "settings": {"functional": "HLE17"}, "run_in": "HLE17", "in_general": "Each meta-GGA is self-consistent on the ground state's structure and magnetic order, without spin–orbit coupling. In our tests against measured gaps, mean errors for s–p semiconductors and wide-gap insulators were: TASK +0.1 and −0.5 eV, mTASK +0.4 and +0.5, LAK −0.2 and −2.4, HLE17 −0.3 and −1.7, and r²SCAN −0.6 and −2.5. All were low for oxides with empty d shells, and TASK averaged −0.7 in oxides and fluorides. VASP gives the levels, and our own scripts find the band edges. Any check in GPAW calls Libxc through a wrapper of our own for LAK and HLE17, and makes some of its PAW files afresh.", "caveats": ["HLE17's authors scaled its exchange and correlation empirically, partly to match semiconductors' measured band gaps, and this crystal may have been among those used."]}, "structure": {"cell": {"a": 9.658}, "sites": [["La", "12a", 0.375, 0, 0.25], ["Te", "16c", 0.0755, 0.0755, 0.0755]], "relaxed_in": "r²SCAN+rVV10", "starting_structure": "a measured one from the Crystallography Open Database"}, "values": {"band_gap_in_HLE17_in_eV": 0, "excess_of_the_least_direct_gap_over_the_band_gap_in_HLE17_in_eV": null}, "notes_on_the_results": {"notes": ["Band gap in HLE17, by VASP, on the structure that r²SCAN+rVV10 gave: none, as the valence and conduction bands overlap, by at least 0.09 eV.", "Band gap in r²SCAN+rVV10 itself, by our DFT code in the ground state: none, so it is a metal."]}, "run_times": {"this_calculation": ["VASP, HLE17 ground state and band-edge search (14 atoms, 4×4×4 k-mesh): 29 min on 16 vCPUs (AMD EPYC)."]}}